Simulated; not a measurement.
{"formula": "Al2(CN2)3", "space_group": "R-3c", "property": "electric field gradients and quadrupole couplings", "method": {"name": "r²SCAN", "program": "dft", "known_error": "In our tests on 74 crystals, 83 quadrupole couplings of various elements lay typically 10% from the measured ones, and within 25% four times in five, though small ones can be far off."}, "notes": ["The gradients are for atoms at rest. Vzz is the tensor's principal value of largest size. A coupling is the size of eQVzz/h, for the isotope's tabulated quadrupole moment Q (Stone, IAEA, INDC(NDS)-0833, 2021).", "The remaining notes are on the crystal's structure and ground state.", "The gap in r²SCAN is typically 20 to 30% too narrow, by our tests."], "caution": "Some of these results are doubtful; see the notes after them.", "structure": {"cell": {"a": 5.429, "c": 27.472}, "sites": [["Al", "12c", 0, 0, 0.1652], ["C", "18e", 0.3137, 0, 0.25], ["N", "36f", 0.001, 0.3874, 0.54]], "relaxed_in": "r²SCAN", "starting_structure": "a calculated one from the Alexandria database"}, "values": {"sites": {"Al": {"Vzz_1e21_V_per_m2": -0.094, "asymmetry": 0.0, "Vzz_axis": "along c", "isotope": "27Al", "quadrupole_coupling_size_MHz": 0.334, "highest_NQR_line_MHz": 0.1}, "C": {"Vzz_1e21_V_per_m2": -4.3, "asymmetry": 0.31}, "N": {"Vzz_1e21_V_per_m2": 2.15, "asymmetry": 0.91, "isotope": "14N", "quadrupole_coupling_size_MHz": 1.06, "highest_NQR_line_MHz": 1.04}}}, "ground_state": {"method": "r²SCAN", "program": "dft", "energy_above_hull_meV_per_atom": 70, "magnetic_order": "none"}, "notes_on_the_results": {"notes": ["By Löwdin's projections, Al's p orbital along the axis of Vzz holds 0.41 electrons, and the two across it 0.43 each on average. These counts move charge from anions to cations, so they compare only between sites with like neighbours, and to about 0.03 electron. In our tests an imbalance of under 0.2 electron followed the gradient poorly.", "Where the asymmetry is near 1, Vzz's sign and axis say little."]}, "run_times": {"this_property": ["r²SCAN single point with electric field gradients (22 atoms, 196 k-points): 6 s on 4 vCPUs (AMD EPYC).", "r²SCAN single point (22 atoms, 196 k-points): 10 s on 4 vCPUs (AMD EPYC).", "Together these used 64 vCPU-seconds."]}}